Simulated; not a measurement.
{"formula": "La2Fe", "space_group": "C2/m", "property": "magnetic ground state among collinear orders", "method": {"name": "r²SCAN", "program": "dft", "known_error": "On metals of V to Ni other than oxides and halides in our tests, it told rightly whether a magnet has a net moment or is an antiferromagnet in 82 of 96, made strong magnets' net moments 14% too large on average, and gave moments to 13 of 22 that have no magnetic order. Its competing phases and elements may have used any of our builds. Put on one zero, their energies agreed within 0.13 meV per atom in nine of ten, but about one magnetic run in fifty ended in another state."}, "notes": ["The moments are spins alone, and a site's is that within a sphere whose radius is about 0.4 of its atom's shortest bond.", "A label such as La1 counts that element's sites, in the structure's order.", "The polarisation is averaged over about 0.1 eV.", "Moments that are too large can reverse the polarisation's sign, as they do in iron.", "r²SCAN puts the magnetic metals Cr, Fe and Co too low in energy beside many of their compounds, so one that has been made can seem unstable, most of all where that element is among its competing phases.", "In our tests r²SCAN made most magnetic metals' net moments too large, a few by over half. A weak moment can be several times too large, and even a large one may not be real."], "caution": "Some of these results are doubtful; see the notes after them.", "values": {"magnetic_order": "ferromagnetic", "kind_of_order_is_decided_in_this_method": false, "net_moment_μB_per_formula_unit": 1.87, "magnetisation_T": 0.24, "site_moments_μB": {"La1": -0.15, "La2": -0.14, "Fe": 2.53}, "spin_polarisation_at_fermi_level_percent": 10, "list_of_orders": [{"order": "parallel spins", "energy_meV_per_magnetic_atom": 0}, {"order": "spins opposed in none of the Fe–Fe pairs at 2.35 Å, none at 3.95 Å, all at 5.18 Å and all at 6.32 Å", "energy_meV_per_magnetic_atom": 17.5}, {"order": "spins opposed in none of the Fe–Fe pairs at 2.35 Å, none at 3.95 Å, all at 5.18 Å and none at 6.32 Å", "energy_meV_per_magnetic_atom": 19.2}, {"order": "spins opposed in none of the Fe–Fe pairs at 2.35 Å, none at 3.95 Å, half at 5.18 Å and all at 6.32 Å", "energy_meV_per_magnetic_atom": 24}, {"order": "spins opposed in all of the Fe–Fe pairs at 2.35 Å, none at 3.95 Å, all at 5.18 Å and none at 6.32 Å", "energy_meV_per_magnetic_atom": 181}]}, "structure": {"cell": {"a": 13.082, "b": 3.937, "c": 8.948, "beta": 128.96}, "sites": [["La", "4i", 0.0886, 0, 0.382], ["La", "4i", 0.3224, 0, 0.9157], ["Fe", "4i", 0.3973, 0, 0.3438]], "relaxed_in": "r²SCAN", "starting_structure": "a calculated one from the Alexandria database"}, "ground_state": {"method": "r²SCAN", "program": "dft", "energy_above_hull_meV_per_atom": 176}, "notes_on_the_results": {"notes": ["By their coarse meshes of k-points, the list's energies can be several meV off.", "The crystal's relaxation began in space group P-1 with 6 atoms in the primitive cell, and ended within 0.03 Å of the higher symmetry of space group C2/m.", "The magnetic order is undecided, since the lowest states are too close to rank with confidence. One of them has opposed spins and no net moment, and the values are for another.", "This is the lowest state found from 17 collinear starts. The list's distances and energies, per Fe, are from rougher runs with fewer k-points, on the structure relaxed from parallel spins. With the two compared states relaxed and with the full k-points, the best other state lies 3.7 meV per Fe higher. The list leaves out further states, from +47 up.", "The best other state, which lay at +17.5 meV per Fe in the rougher runs, has relaxed into a structure that differs from the ground state's by a strain of up to 2.5% and shifts of up to 0.06 Å. A start with parallel spins that is relaxed from there reaches no clearly lower form."]}}